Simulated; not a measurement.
{"formula": "Sr2Zn3Ga", "space_group": "Cm", "property": "optical response and colour of a metal", "method": {"name": "r²SCAN", "program": "dft", "known_error": "In our tests on 21 metals, its reflectance near 633 nm missed the measured one by 4 percentage points in the median, but by 19 to 28 in copper, TiN and AuAl₂, and in an earlier test by 38 in VN."}, "notes": ["The spectrum is that of independent particles, without local fields or spin–orbit coupling. The free electrons' damping isn't calculated, but taken as 0.1 eV. The transitions between bands are smeared by 0.1 eV, and their lifetimes, which would smooth peaks and dips, are left out.", "A reflectance is a flat surface's at normal incidence, and the colour is that of its mirror reflection in daylight. They and ε are means over polarisations. The film is free-standing and has that mean ε, and the sunlight is AM1.5G. The sphere is far smaller than the wavelength, and a value for a range is a mean over photon energy. The dip is the lowest clear local minimum from 390 to 750 nm, and its place is only rough.", "The lowest plasmon is taken as the first energy at which ε₁ rises through zero with an ε₂ under 2, or under 5 if that zero is sharp. The strongest peak of energy loss can lie far higher. Over 8 eV ε₁ often grazes zero, so the plasmon can be many eV wide, and another zero could have counted. Its energy hasn't been tested against measurement."], "values": {"unscreened_plasma_energy_of_free_electrons_eV": 3.51, "least_unscreened_plasma_energy_over_polarisations_eV": 2.77, "polarisation_of_plasmon_and_onset": "in the direction in which the crystal conducts best", "lowest_plasmon_eV": 11.26, "interband_onset_eV": null, "reflectance_percent": {"450 nm": 54, "550 nm": 63, "633 nm": 63, "650 nm": 62}, "permittivity_at_633_nm": {"ε1": -7.0, "ε2": 24}, "dip_in_reflectance": {"wavelength_nm": 720, "reflectance_percent": 57}, "interband_ε2": {"0.5 eV": 56, "0.75 eV": 49, "1 eV": 40, "1.25 eV": 24, "1.5 eV": 22, "2 eV": 22, "3 eV": 8.9, "5 eV": 3.6}, "plasmonic_quality_−ε1/ε2_at_633_nm": 0.3, "colour_CIELAB": {"L*": 83, "a*": -3, "b*": 7, "C*": 8}, "sunlight_absorbed_by_an_opaque_piece_percent": 39, "daylight_through_a_10_nm_film_percent": 25, "width_of_hyperbolic_range_eV": 0.0, "absorption_of_a_small_sphere_in_water_um2_per_um3": {"400 to 700 nm": 21, "700 to 1350 nm": 5.2}, "mean_interband_ε2_from_800_to_2500_nm": 37}, "structure": {"cell": {"a": 11.004, "b": 4.623, "c": 7.78, "beta": 134.29}, "sites": [["Sr", "2a", 0, 0, 0], ["Sr", "2a", 0.0883, 0, 0.5959], ["Zn", "2a", 0.3736, 0, 0.56], ["Zn", "2a", 0.7028, 0, 0.4072], ["Zn", "2a", 0.7144, 0, 0.0203], ["Ga", "2a", 0.3801, 0, 0.1949]], "relaxed_in": "r²SCAN", "starting_structure": "a calculated one from the Alexandria database"}, "ground_state": {"method": "r²SCAN", "program": "dft", "energy_above_hull_meV_per_atom": 0, "magnetic_order": "none"}, "notes_on_the_results": {"notes": ["The free electrons' plasma energy is 3.51 eV (4.0 along b, 3.6 nearly perpendicular to the bc plane and 2.8 at 3° from c). The plasmon is given for light polarised in the direction in which the crystal conducts best. With the transitions between bands, the lowest plasmon lies at 11.26 eV, where that polarisation's ε₁ rises through zero and ε₂, with the free electrons' part, is 0.48.", "Up to 8 eV, the mean ε₂ of the transitions between bands has a local peak of 57 at 0.6 eV. For light polarised in the direction in which the crystal conducts best, the ε₂ of the transitions between bands is already over 1 at 0.3 eV, the lowest energy that is looked at, so no onset is given. A clear window, in which it stays under 1 just above the plasmon, is looked for only where the plasmon lies under 5 eV.", "At 633 nm, depending on the polarisation, the reflectance runs from 61 to 65%, a contrast of 4 points.", "The absorption of a small sphere of it in water has no strong, clear peak between 0.5 and 5 eV, but rises to 139 μm² per μm³ by 5 eV. The sphere's plasmon needs ε₁ near −3.5 and a small ε₂.", "From 0.34 eV to 1.88 eV, ε₁ is negative for one polarisation and positive for another. But to count as hyperbolic it has to be larger in size than ε₂ in both, and no such range is 0.05 eV wide. Within that stretch it comes nearest at 1.43 eV, where ε is −12 + 23i along b and 11 + 21i at 12° from c."]}, "run_times": {"this_property": ["r²SCAN single point with independent-particle optics (6 atoms, 480 k-points, 240-point k-mesh for the optics, 87 bands, k·p interpolation between the k-points): 1.9 min on 4 vCPUs (AMD EPYC)."]}}